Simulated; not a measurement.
{"formula": "Y2MnAl3", "space_group": "P6_3/mmc", "property": "Bader charges", "method": {"name": "r²SCAN, with Bader's analysis of the density", "program": "our DFT code", "known_error": "In our tests on over 100 crystals, our DFT code's and VASP's mean charges of an element differed by 0.01 e in the median, and by about 0.3 e at most, in perchlorates, where our DFT code's match a calculation with all the electrons."}, "notes": ["A Bader charge is not an oxidation state: in a salt it's usually smaller, and in an alloy it also counts how the atoms share the space.", "Our own script averages the atoms' charges, and gives any maximum of the density on a bond between two like atoms of a non-metal or metalloid to those atoms.", "Electrons between the atoms, as in an electride, count as an atom's unless the density has a maximum there.", "The remaining notes are on the crystal's structure and ground state.", "r²SCAN can give a metal moments that are too large, or that the real one lacks, and can choose the wrong order."], "structure": {"cell": {"a": 5.611, "c": 8.861}, "sites": [["Y", "4f", "1/3", "2/3", 0.061], ["Mn", "2a", 0, 0, 0], ["Al", "6h", 0.8323, 0.6646, 0.25]], "relaxed_in": "r²SCAN", "starting_structure": "a calculated one from the Alexandria database"}, "values": {"mean_charges_e": {"Y": 1.41, "Mn": -0.69, "Al": -0.71}, "mean_basin_volumes_Å3": {"Y": 17.1, "Mn": 20.9, "Al": 21.9}}, "ground_state": {"method": "r²SCAN", "program": "our DFT code", "energy_above_hull_meV_per_atom": 0, "magnetic_order": "ferromagnetic"}, "run_times": {"this_property": ["Our DFT code, r²SCAN single point with Bader charges (12 atoms, 600 k-points, spin-polarised): 23 s on 16 vCPUs (AMD EPYC)."]}}